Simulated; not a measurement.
{"formula": "Ba2RhNbO6", "space_group": "P6_3/mmc", "property": "refractive index and optical absorption", "method": {"name": "r²SCAN by independent particles, moved to HSE06's gap, without excitons, local fields, phonons or spin–orbit coupling", "program": "dft", "known_error": "In our tests on 54 crystals with direct gaps over 1.2 eV, it missed the refractive index measured below the gap by 3% on average, while Abbe numbers were about a quarter too high, and absorption near the edge was often only half the measured."}, "notes": ["If this gap lies between the filled and the empty d levels of Rh, excitations within that shell can absorb light far below it.", "The onsets share the error of HSE06's gap. In our tests on 13 compounds of Ru, Rh or Os without moments, to which it gave under 2.3 eV, HSE06's gap was always wider than the measured one, by 0.35 eV on average.", "Coordinates of k are in the reciprocal axes of the conventional cell.", "The remaining notes are on the crystal's structure and ground state.", "In our tests on compounds of Rh, Ir, Pd, Pt or Au with oxygen or a halogen, the gap in r²SCAN was typically 30 to 50% narrower than HSE06's, which may itself be too wide."], "structure": {"cell": {"a": 5.76, "c": 19.134}, "sites": [["Ba", "2a", 0, 0, 0], ["Ba", "2c", "1/3", "2/3", 0.25], ["Ba", "4f", "1/3", "2/3", 0.639], ["Rh", "4e", 0, 0, 0.1795], ["Nb", "4f", "1/3", "2/3", 0.0631], ["O", "6g", 0.5, 0, 0], ["O", "6h", 0.8485, 0.697, 0.25], ["O", "12k", 0.1713, 0.3426, 0.1191]], "relaxed_in": "r²SCAN", "starting_structure": "a guess, made by putting other elements into another crystal's structure, and relaxing or resizing it with learned potentials"}, "values": {"refractive_index_at_long_wavelengths": 2.35, "electronic_permittivity": 5.53, "refractive_index_at_589_nm": 2.48, "refractive_index_at_589_nm_by_polarisation": {"across c": 2.45, "along c": 2.53}, "birefringence_at_long_wavelengths": 0.062, "birefringence_at_589_nm": 0.089, "abbe_number": 13, "onset_of_direct_absorption_at_1_per_μm_eV": 3.29, "onset_above_band_gap_eV": 0.27, "onset_of_direct_absorption_at_10_per_μm_eV": 3.41, "direct_absorption_at_589_nm_per_μm": 0, "efficiency_of_an_ideal_solar_cell_0.5_μm_thick_by_direct_absorption_percent": 2.4}, "ground_state": {"method": "r²SCAN", "program": "dft", "energy_above_hull_meV_per_atom": 0, "magnetic_order": "none"}, "notes_on_the_results": {"notes": ["Every transition is moved up by 1.07 eV, which makes the least direct gap 3.14 eV, as in HSE06. The band gap in HSE06 is 3.02 eV, and without phonons nothing is absorbed between the two.", "The transition across r²SCAN's least direct gap, at a point near k = (0.45, 0, 0), is weak: its Kane energy 2|p|²/m is 0.02 eV, as a mean over polarisations (0.03 across c and 0.00 along c). Several states lie at each end, and the Kane energy is summed over those at one end. The first transition at that point whose mean Kane energy is 1 eV or more lies 2.30 eV higher.", "The polarisations' onsets lie close together: their spread, from where one reaches 1 per μm to where all do, is 0.05 eV.", "Up to 10 eV, the mean ε₂, smoothed by 0.1 eV, has peaks of 5.0 at 4.3 eV and 8.2 at 6.5 eV.", "Sunlight (AM1.5G) offers 1.8 mA/cm² above the band gap of 3.02 eV, of which a film 500 nm thick on a mirror, with no reflection at its front, absorbs 1.0 by direct transitions. With only the radiative loss of a perfect absorber with that gap, a film's efficiency would be 2.4%."]}, "run_times": {"this_property": ["HSE06 single point with band energies (40 atoms, 32 k-points, bands at 4 k-points): 48 s on 32 vCPUs (AMD EPYC).", "r²SCAN single point with independent-particle optics (40 atoms, 50 k-points, 370 bands, k·p interpolation between the k-points): 3.5 min on 4 vCPUs (AMD EPYC).", "r²SCAN single point with independent-particle optics (40 atoms, 50 k-points, 1 k-point for the optics, 137 empty bands): 59 s on 4 vCPUs (AMD EPYC).", "Together these used 44 vCPU-minutes."]}}